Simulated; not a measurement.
{"formula": "Sr3GdCoO6", "space_group": "R-3c", "property": "band gap", "method": {"name": "HSE06, without phonons or spin–orbit coupling", "program": "dft", "known_error": "In our tests on eight compounds of Cr, Fe, Co or Ni without moments, HSE06's gap was always wider than the measured one, by 0.5 to 2.3 eV, about as much as it lay above plain r²SCAN's."}, "notes": ["The least direct gap is taken within one spin.", "If this gap lies between the filled and the empty d levels of Co, HSE06 may overstate it, since in pyrite it sets such levels over 1 eV farther apart than GW does (Zhang and Jiang, 2021, Front. Chem. 9, 747972).", "HSE06's band edges were sought on its k-mesh, at points where the ground state's bands lie at or near their edges, and where its own levels pointed to a narrower gap. So a place that symmetry doesn't fix is usually taken from those bands, and is only rough.", "HSE06 with spin–orbit coupling isn't set up here for magnets.", "Coordinates of k are in the reciprocal axes of the conventional cell.", "The remaining notes are on the crystal's structure and ground state.", "r²SCAN+U can choose the wrong magnetic order, or give one to a crystal that really has none."], "caution": "The crystal's structure or ground state is in some doubt; see the notes after the results.", "values": {"band_gap_eV": 4.15, "gap_type": "indirect", "valence_top_at": "Γ", "conduction_bottom_at": "near k = (0.33, 0.33, 0)", "least_direct_gap_eV": 4.2, "least_direct_gap_at": "Γ", "band_gap_with_spin_orbit_eV": null, "sizes_of_the_largest_moments_within_atomic_spheres_μB": {"Gd": 6.86}}, "structure": {"cell": {"a": 9.707, "c": 11.252}, "sites": [["Sr", "18e", 0.3692, 0, 0.25], ["Gd", "6a", 0, 0, 0.25], ["Co", "6b", 0, 0, 0], ["O", "36f", 0.0218, 0.1751, 0.3945]], "relaxed_in": "r²SCAN+U (U = 2.3 eV on Co)", "starting_structure": "a guess, made by putting other elements into another crystal's structure, and relaxing or resizing it with learned potentials"}, "ground_state": {"method": "r²SCAN+U", "program": "dft", "energy_above_hull_meV_per_atom": 0, "band_gap_eV": 2.83, "magnetic_order": "ferromagnetic", "kind_of_order_is_decided_in_this_method": false}, "notes_on_the_results": {"notes": ["Both edges belong to the majority spin.", "The remaining notes are on the crystal's structure and ground state.", "The magnetic order is undecided, since the lowest states are too close to rank with confidence."]}, "run_times": {"this_property": ["HSE06 single point with band energies (22 atoms, 3×3×3 k-mesh, bands at 4 k-points, spin-polarised): 1.9 min on 16 vCPUs (Intel Xeon)."]}}